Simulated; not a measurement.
{"title": "Dissociative adsorption, on bare monoclinic ZrO₂(-111): GaMe₃ dissociates at its bond to Me", "sort": "dissociative adsorption", "process": "Steps of this sort occur in chemical vapour and atomic layer deposition. These molecules and this surface are one of many combinations that were calculated for comparison, and need not be a working process.", "equation": "GaMe₃ → GaMe₂* + Me*", "notation": "A star marks what is bound to the surface. Me is methyl.", "surface": "bare monoclinic ZrO₂(-111)", "molecules": ["GaMe₃, trimethylgallium (TMGa)"], "series": [{"series": "on several surfaces: GaMe₃ dissociates at its bond to Me", "what_changes": "the surface", "here": "bare monoclinic ZrO₂(-111)"}, {"series": "on bare monoclinic ZrO₂(-111): MMe₃ dissociates at its bond to Me", "what_changes": "the central atom M", "here": "Ga"}], "method": {"slab": "The slab was cut from the bulk crystal, with 3 trilayers, of which the lowest is held. Its back is bare and relaxed. The cell has r²SCAN+rVV10's own lattice constants. For this record DFT relaxed all but the 36 held atoms of the slab's 108 (Zr₃₆O₇₂), in a periodic cell of 11.97 by 12.18 Å at 114° (1.33 nm²) that is 25 Å high. Any DFT that went into making the slab beforehand, as for its lattice constants, was done in our DFT code, another plane-wave PAW code.", "dft": "Plane-wave PAW DFT in VASP 6.6.1, with a cutoff of 500 eV, the Γ point alone, Gaussian smearing of 0.01 eV and a dipole correction. Each gas is one molecule in a box, at the same cutoff. The PAW datasets are VASP's C_GW_new, Ga_d, H_GW, O_GW_new and Zr_sv_GW, whose projectors are applied in real space on slabs. Structures were converged on r²SCAN+rVV10's own forces, to 0.03 eV/Å unless a doubt says otherwise, by our optimiser, in which a learned potential only chooses the next point. Each energy is then a single point from a fresh start, with its total moment held at a whole number. Where a closed shell on a slab had orbitals that polarise easily, or a narrow gap, a start with opposed moments was tried too, and a triplet if that won, if the gap was narrow or, in r²SCAN+rVV10, if one atom had filled and empty levels close together. A molecule with a small gap was tried at other total moments. Other methods began from r²SCAN+rVV10's moments, and on a slab kept an open shell's total. The lowest state is given, and that search can miss a lower one. The values in HSE06-D3(BJ), rev-vdW-DF2 and RPBE are such single points on r²SCAN+rVV10's structures, and not those methods' own minima or saddles. RPBE has no dispersion term, so can put a state that dispersion binds, as it does a large adsorbed molecule, far too high. Short launches in RPBE start each run, seed its spins, and print the charges of r²SCAN+rVV10's orbitals, which they then hold still. Their energies and forces, of which VASP can warn, aren't used.", "search": "Paths were searched with the potential PET-MAD (PET-MAD-S 1.6, learned from r²SCAN without spin), with D3(BJ) added. From 16 choices of reacting atoms it relaxed 216 poses with the bonds half made, tried to climb from 32 of them to saddles, and drove the bonds from 20 other starts, and found 22 paths, repeats included. The choices were of these sorts: with the molecule's Ga brought to an O atom bonded to two Zr, and its C to a Zr atom bonded to six O, across the bond between those; with the molecule's Ga brought to an O atom bonded to two Zr, and its C to a Zr atom bonded to six O; with the molecule's Ga brought to an O atom bonded to three Zr, and its C to a Zr atom bonded to six O, across the bond between those; with the molecule's Ga brought to an O atom bonded to three Zr, and its C to a Zr atom bonded to six O; with the molecule's Ga brought to an O atom bonded to four Zr, and its C to a Zr atom bonded to six O; with the molecule's Ga brought to an O atom bonded to four Zr, and its C to a Zr atom bonded to six O, across the bond between those. A second learned potential made 163 further searches for saddles and relaxed 200 poses of the adsorbed gas. 5 of the lowest paths were then tried in DFT. The record gives one that runs downhill from the gas if there is one, and otherwise the lowest, preferring those without side reactions. Each saddle has a negative curvature in DFT, and was followed down on both sides. A lower path, or another reaction altogether, may exist. Any barrier between the gas and the path's start wasn't searched for in DFT.", "zero_point_terms": "They are harmonic, from the vibrations of 15 atoms at and around the reacting bonds, with all the others held. Each is for r²SCAN+rVV10's own states, and needn't suit a method whose value is between others. None is given for a value whose free molecule isn't wholly among those atoms. DFT's are from central differences of 0.03 Å, which soften the turning of an X–H, so that a free H₂'s or HF's reads up to about 200i cm⁻¹. "}, "known_errors": ["This sort of step missed our check against measurements. Against 2 measured activation energies of water's and methanol's sticking on Si(001), with zero-point terms added, r²SCAN+rVV10 was off by 0.45 eV on average (123% of their mean size), and too low in each. On the same structures the error was 0.27 eV (74%) in HSE06-D3(BJ), 0.33 eV (92%) in rev-vdW-DF2, 0.15 eV (40%) in RPBE. An apparent activation energy of sticking is only a rough measure of the saddle's energy from the gas. No precursor was checked. These checks, and any counts of repeated searches, are from calculations in our DFT code, another code. On our DFT code's structures for 81 cases, VASP's barriers and energies differed from that code's by a mean 0.016 eV in r²SCAN+rVV10 (1.4% of their mean size), by 0.009 eV or less in HSE06-D3(BJ) and RPBE (under 1%), and by 0.031 eV in rev-vdW-DF2 (3%). In the 38 quickest of 64 cases that were repeated whole, r²SCAN+rVV10's values differed by a median 0.013 eV (1%). But three of those searches ended with another path or site, and had values up to fourfold, or 1.5 eV, apart.", "In 97 random steps of this kind, searched with one potential, a second search with twice the tries found a path more than 0.1 eV lower, or one with no barrier, in 16, where barriers averaged 0.9 eV. Three slower ones hadn't ended, and neither search can find a mechanism that wasn't among its routes.", "In our DFT code, a finer k-mesh moved barriers and reaction energies by under 0.01 eV on average (under 1%), and by 0.17 eV at most.", "Energies are electronic ones, extrapolated to no smearing, with no zero-point, thermal or entropy terms and no spin–orbit coupling. They hold for this slab and coverage, and the slab's size wasn't varied for this case."], "doubts": ["Some of these results are doubtful; see the notes after them."], "reacting_bonds": {"site_and_mechanism": "with the molecule's Ga brought to an O atom bonded to two Zr, and its C to a Zr atom bonded to six O, across the bond between those", "bonds_to_form": ["Ga109–O107", "C114–Zr97"], "bonds_to_break": ["Ga109–C114"], "bonds_free_to_break_or_stay": ["O107–Zr97"]}, "outcome": "One saddle was found on the path.", "values": [{"quantity": "barrier", "definition": "The energy of the saddle less that of the adsorbed complex. The path itself starts 0.08 eV above the latter, and no barrier between those two was calculated.", "eV": {"r²SCAN+rVV10": 0.57, "HSE06-D3(BJ)": 0.52, "rev-vdW-DF2": 0.45, "RPBE": 0.09}}, {"quantity": "saddle's energy from the gas", "definition": "The energy of the saddle less that of the reactants apart. It's negative where the saddle lies below the gas's level.", "eV": {"r²SCAN+rVV10": -1.0, "HSE06-D3(BJ)": -1.2, "rev-vdW-DF2": -0.78, "RPBE": 0.28}, "agreement": "The slab's 3 methods with dispersion agree on the sign, and span 0.42 eV, or 42% of r²SCAN+rVV10's value. RPBE, without dispersion, has the opposite sign to r²SCAN+rVV10."}, {"quantity": "reverse barrier", "definition": "The energy of the saddle less that of the path's end.", "eV": {"r²SCAN+rVV10": 0.14, "HSE06-D3(BJ)": 0.12, "rev-vdW-DF2": 0.09, "RPBE": 0.0}}, {"quantity": "largest rise", "definition": "Each method's own largest rise from one state to a later one, between the reactants and the products, among the states that it calculated. In r²SCAN+rVV10 it's from the adsorbed complex to the saddle.", "eV": {"r²SCAN+rVV10": 0.57, "HSE06-D3(BJ)": 0.52, "rev-vdW-DF2": 0.45, "RPBE": 0.29}}, {"quantity": "adsorption energy", "definition": "The energy of the adsorbed complex less that of the reactants apart. It's negative where the gas binds, before it reacts. Only places near the reacting sites were searched.", "eV": {"r²SCAN+rVV10": -1.57, "HSE06-D3(BJ)": -1.71, "rev-vdW-DF2": -1.23, "RPBE": 0.19}, "agreement": "The slab's 3 methods with dispersion agree on the sign, and span 0.48 eV, or 31% of r²SCAN+rVV10's value. RPBE, without dispersion, has the opposite sign to r²SCAN+rVV10."}, {"quantity": "reaction energy", "definition": "The energy of the path's end less that of the reactants apart. It's negative where the step releases energy. The product is the minimum in which this path ends, and may not be the lowest.", "eV": {"r²SCAN+rVV10": -1.14, "HSE06-D3(BJ)": -1.31, "rev-vdW-DF2": -0.87, "RPBE": 0.29}, "agreement": "The slab's 3 methods with dispersion agree on the sign, and span 0.44 eV, or 39% of r²SCAN+rVV10's value. RPBE, without dispersion, has the opposite sign to r²SCAN+rVV10."}], "notes": ["A separate search over sites and conformers found no product of this equation alone that lies more than 0.05 eV below this path's.", "No rate is given, since the barrier or the vibrations that were calculated don't support one.", "HSE06-D3(BJ)'s exact exchange is on VASP's coarser grid (PRECFOCK = Fast). "], "states": {"about": "All of these are r²SCAN+rVV10's, unless a key names another method. An atom's number is its place in the cell, and a bonded neighbour is any atom within about 1.3 times the sum of the covalent radii, which at a saddle can be a mere contact. Energies count from the surface before the step, with any arriving gas far away. An imaginary wavenumber is from DFT's curvature along a direction that the optimiser's model gave, so its size is roughly a lower limit. Stiff vibrations are the harmonic ones above 1300 cm⁻¹, of the atoms around the reacting bonds alone. A slab's gap and edges are those of the whole thin slab at its k-points, surface states and underside included, so they aren't the material's own. Where a molecule has no bound empty level, its LUMO is a state of its box. The dipole is the whole cell's, and is positive where its positive end is on top. Bader's charges are from VASP's smooth valence density, in basins that critic2 found, and in tests lay up to 0.23 e from those of our DFT code (about 6% of Si's, and 10% of H's). ", "in_order": [{"state": "the surface before the step", "is": "a minimum", "lengths_Å": {"O107–Zr97": 1.98}, "bonded_neighbours_Å": {"Zr97": "O107 1.98, O73 2.00, O94 2.13, O76 2.26, O103 2.27, O100 2.28", "O107": "Zr83 1.98, Zr97 1.98"}, "bader_charges_e": {"Zr97": 2.64, "O107": -1.21}, "gap_eV": {"r²SCAN+rVV10": 4.16, "HSE06-D3(BJ)": 5.25}, "band_edges_from_the_vacuum_eV": {"r²SCAN+rVV10": {"highest_filled": -6.88, "lowest_empty": -2.72}, "HSE06-D3(BJ)": {"highest_filled": -7.57, "lowest_empty": -2.32}}, "dipole_e_Å": 0.0}, {"state": "the arriving gas", "is": "a molecule of GaC₃H₉", "lengths_Å": {"Ga109–C114": 1.96}, "stiff_vibrations_per_cm": [1441, 1448, 3015, 3089, 3116], "bonded_neighbours_Å": {"Ga109": "C110 1.96, C118 1.96, C114 1.96", "C114": "H116 1.09, H117 1.09, H115 1.10, Ga109 1.96"}, "bader_charges_e": {"Ga109": 1.25, "C114": -0.36}, "homo_lumo_gap_eV": {"r²SCAN+rVV10": 5.4, "HSE06-D3(BJ)": 6.14}}, {"state": "the adsorbed complex", "is": "a minimum off the path, the lowest that was found with the gas whole, which may lie at another site", "energy_eV": -1.57, "lengths_Å": {"Ga109–C114": 2.01, "Ga109–O101": 2.01, "Ga109–Zr98": 3.29}, "stiff_vibrations_per_cm": [1446, 1461, 2978, 3053, 3078], "bonded_neighbours_Å": {"Zr98": "O108 1.98, O74 2.02, O95 2.08, O104 2.27, O101 2.29, O77 2.30", "O101": "Ga109 2.01, Zr88 2.20, Zr91 2.25, Zr98 2.29", "Ga109": "C118 1.98, C110 2.00, C114 2.01, O101 2.01", "C114": "H116 1.10, H115 1.10, H117 1.10, Ga109 2.01, Zr88 2.88"}, "bader_charges_e": {"Zr98": 2.64, "O101": -1.38, "Ga109": 1.35, "C114": -0.54, "sum over the atoms from the gas": -0.04}, "gap_eV": {"r²SCAN+rVV10": 3.91, "HSE06-D3(BJ)": 4.86}, "dipole_e_Å": 0.09, "other_bonds_since_the_reactants": "Zr88–C114 and O101–Ga109 formed"}, {"state": "the path's start", "is": "a minimum", "energy_eV": -1.49, "lengths_Å": {"Ga109–O107": 1.96, "C114–Zr97": 2.77, "Ga109–C114": 2.06, "O107–Zr97": 2.07}}, {"state": "the saddle", "is": "a saddle", "energy_eV": -1.0, "lengths_Å": {"Ga109–O107": 1.84, "C114–Zr97": 2.29, "Ga109–C114": 3.15, "O107–Zr97": 2.18}, "angles_deg": {"C114–Ga109–O107": 63, "Zr97–O107–Ga109": 132, "Ga109–C114–Zr97": 83, "O107–Zr97–C114": 79}, "stiff_vibrations_per_cm": [1418, 1431, 2953, 3029, 3042], "bonded_neighbours_Å": {"Zr97": "O94 2.11, O107 2.18, O73 2.21, O103 2.21, O76 2.24, O100 2.37, C114 2.29", "O107": "Ga109 1.84, Zr83 2.04, Zr97 2.18", "Ga109": "O107 1.84, C118 1.94, C110 1.95", "C114": "H116 1.10, H117 1.10, H115 1.10, Zr97 2.29"}, "bader_charges_e": {"Zr97": 2.6, "O107": -1.3, "Ga109": 1.43, "C114": -0.38, "sum over the atoms from the gas": 0.12}, "gap_eV": {"r²SCAN+rVV10": 3.04, "HSE06-D3(BJ)": 3.99}, "dipole_e_Å": 0.12}, {"state": "the path's end", "is": "a minimum", "energy_eV": -1.14, "lengths_Å": {"Ga109–O107": 1.91, "C114–Zr97": 2.26, "Ga109–C114": 3.88, "O107–Zr97": 2.18}, "stiff_vibrations_per_cm": [1408, 1416, 2963, 3035, 3085], "bonded_neighbours_Å": {"Zr97": "O94 2.11, O107 2.18, O103 2.22, O73 2.23, O76 2.28, O100 2.39, C114 2.26", "O107": "Ga109 1.91, Zr83 2.02, Zr97 2.18", "Ga109": "O107 1.91, O104 2.11, C110 1.96, C118 1.96", "C114": "H116 1.09, H117 1.10, H115 1.10, Zr97 2.26"}, "bader_charges_e": {"Zr97": 2.6, "O107": -1.29, "Ga109": 1.47, "C114": -0.37, "sum over the atoms from the gas": 0.11}, "gap_eV": {"r²SCAN+rVV10": 2.79, "HSE06-D3(BJ)": 3.73}, "dipole_e_Å": -0.12, "other_bonds_since_the_reactants": "O104–Ga109 formed"}]}, "structures": {"about": "Positions in Å of the reacting groups and the atoms that hold them, with the vacuum along +z. The slab is periodic in its plane, so two bonded atoms may be printed a cell apart. The minima and saddles are r²SCAN+rVV10's.", "the path's start": "O73 0.37 10.11 12.36; O76 -2.38 11.04 12.68; Zr83 2.14 9.21 13.31; O94 0.73 12.61 13.76; Zr97 -0.57 10.98 13.97; O100 -1.74 9.02 14.27; O103 -1.68 12.90 14.32; O104 3.98 9.14 14.35; O107 1.11 10.10 14.81; Ga109 1.05 10.79 16.64; C110 2.21 12.41 16.58; H111 3.12 12.19 16.00; H112 2.57 12.72 17.57; H113 1.70 13.27 16.14; C114 -0.96 11.22 16.70; H115 -1.26 12.27 16.66; H116 -1.14 10.87 17.72; H117 -1.71 10.63 16.14; C118 1.53 9.24 17.75; H119 0.84 8.40 17.56; H120 2.54 8.90 17.53; H121 1.48 9.47 18.82", "the saddle": "O73 0.39 10.02 12.38; O76 -2.40 11.05 12.72; Zr83 2.13 9.18 13.25; O94 0.75 12.63 13.88; Zr97 -0.61 11.03 14.07; O100 -1.76 8.96 14.23; O103 -1.69 12.94 14.33; O104 3.95 9.17 14.42; O107 1.22 10.12 14.82; Ga109 1.96 10.04 16.49; C110 2.60 11.79 17.09; H111 3.61 11.98 16.72; H112 2.60 11.87 18.17; H113 1.94 12.56 16.68; C114 -1.06 10.89 16.31; H115 -0.54 11.70 16.86; H116 -0.80 9.92 16.75; H117 -2.13 11.05 16.51; C118 1.96 8.26 17.26; H119 1.45 7.57 16.57; H120 2.98 7.91 17.42; H121 1.44 8.24 18.22", "the path's end": "O73 0.37 10.01 12.37; O76 -2.40 11.03 12.74; Zr83 2.08 9.19 13.21; O94 0.77 12.62 13.88; Zr97 -0.58 11.02 14.12; O100 -1.76 8.95 14.22; O103 -1.68 12.93 14.33; O104 3.89 9.23 14.53; O107 1.26 10.09 14.82; Ga109 2.61 9.75 16.13; C110 3.19 11.46 16.90; H111 4.27 11.65 16.82; H112 2.94 11.47 17.97; H113 2.65 12.28 16.43; C114 -1.11 10.86 16.30; H115 -0.56 11.65 16.83; H116 -0.82 9.89 16.73; H117 -2.17 11.02 16.51; C118 2.37 8.01 16.97; H119 2.01 7.27 16.24; H120 3.30 7.63 17.42; H121 1.62 8.06 17.77"}, "notes_on_the_results": {"doubts": ["At the saddle none of the step's own bonds is clearly forming or breaking: each is either well beyond a bond's length or little changed by the unstable mode, in which H119 moves most. So it's either a very loose saddle or that of another motion on the way, such as a group's turning. Values that rest on it are this path's, and a better path may lie lower."]}, "run_times": ["search for the step's paths with the learned potential PET-MAD and D3(BJ) (121 atoms): 3,368 s on 16 vCPUs (Intel Xeon).", "first guesses at the step's saddles with the learned potential PET-MAD and D3(BJ) (121 atoms): 516 s on 16 vCPUs (AMD EPYC).", "searches for saddles and their ends with a learned potential, and not DFT, 3 runs (121 atoms): 12 to 244 s each on one shared H100.", "turning groups about their bonds, with no energies: 2 s on 4 vCPUs (AMD EPYC).", "relaxations with a learned potential, and not DFT, 2 runs (121 atoms): 35 to 55 s each on one shared H100.", "checks of the proposed structures with the learned potential PET-MAD and D3(BJ), 2 runs (121 atoms): 22 to 216 s each on 8 vCPUs (AMD EPYC).", "r²SCAN+rVV10 relaxation in VASP, with the learned potential PET-MAD choosing the steps, 9 runs (108 to 121 atoms): 411 to 1,202 s each on 32 vCPUs (AMD EPYC, Intel Xeon).", "r²SCAN+rVV10 single point in VASP, after a rough start in RPBE, 12 runs (108 to 121 atoms): 380 to 611 s each on 32 vCPUs (AMD EPYC, Intel Xeon).", "r²SCAN+rVV10 relaxation of a molecule in VASP, with the learned potential PET-MAD choosing the steps (13 atoms): 440 s on 8 vCPUs (AMD EPYC).", "r²SCAN+rVV10 single point of a molecule in VASP, after a rough start in RPBE (13 atoms): 241 s on 8 vCPUs (AMD EPYC).", "r²SCAN+rVV10 search for saddles and their ends in VASP, with the learned potential PET-MAD choosing the steps (121 atoms): 10,395 s on 32 vCPUs (AMD EPYC).", "search for the lowest product with the learned potential PET-MAD and D3(BJ) (121 atoms): 477 s on 16 vCPUs (Intel Xeon).", "rev-vdW-DF2 single point of a molecule in VASP, after a rough start in RPBE (13 atoms): 92 s on 8 vCPUs (AMD EPYC).", "RPBE single point of a molecule in VASP, after a rough start in RPBE (13 atoms): 66 s on 8 vCPUs (Intel Xeon).", "HSE06-D3(BJ) single point of a molecule in VASP, after a rough start in RPBE (13 atoms): 95 s on 8 vCPUs (Intel Xeon).", "rev-vdW-DF2 single point in VASP, after a rough start in RPBE, 4 runs (108 to 121 atoms): 324 to 572 s each on 16 vCPUs (AMD EPYC).", "RPBE single point in VASP, after a rough start in RPBE, 4 runs (108 to 121 atoms): 243 to 442 s each on 16 vCPUs (AMD EPYC, Intel Xeon).", "HSE06-D3(BJ) single point in VASP, after a rough start in RPBE, 4 runs (108 to 121 atoms): 864 to 1,121 s each on 32 vCPUs (AMD EPYC, Intel Xeon).", "r²SCAN+rVV10 force constants by finite differences in VASP, 4 runs (108 to 121 atoms): 5,106 to 16,651 s each on 32 vCPUs (AMD EPYC, Intel Xeon).", "r²SCAN+rVV10 force constants by finite differences in VASP (13 atoms): 3,369 s on 8 vCPUs (AMD EPYC)."]}